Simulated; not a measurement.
{"formula": "Cd2SeS", "space_group": "P-4m2", "property": "quasiparticle band gap", "method": {"name": "G₀W₀ from r²SCAN, without phonons or spin–orbit coupling, but for the values that name the coupling", "program": "dft", "known_error": "In our tests on 44 semiconductors without heavy atoms, none an oxide, G₀W₀ from r²SCAN missed the measured band gap by 0.15 eV on average, and was more often too wide."}, "notes": ["For the gap with spin–orbit coupling, each band edge is moved as the coupling moves it in r²SCAN.", "The DFT code gives the quasiparticle levels, and our own scripts extrapolate them in plane waves and k-points and interpolate them onto a denser mesh of k-points."], "structure": {"cell": {"a": 4.226, "c": 5.973}, "sites": [["Cd", "2g", 0, 0.5, 0.2621], ["Se", "1a", 0, 0, 0], ["S", "1c", 0.5, 0.5, 0.5]], "relaxed_in": "r²SCAN+rVV10", "starting_structure": "a calculated one from the Open Quantum Materials Database"}, "values": {"band_gap_eV": 2.02, "gap_type": "direct", "valence_top_at": "Γ", "conduction_bottom_at": "Γ", "least_direct_gap_eV": 2.02, "numerical_error_eV": 0.07, "quasiparticle_weight_at_valence_top": 0.77, "quasiparticle_weight_at_conduction_bottom": 0.8, "gap_between_the_same_states_in_r²SCAN_eV": 1.26, "gap_between_the_same_states_with_bare_exchange_eV": 7.2, "band_gap_with_spin_orbit_eV": 1.94, "least_direct_gap_with_spin_orbit_eV": 1.94}, "ground_state": {"method": "r²SCAN+rVV10", "program": "dft", "energy_above_hull_meV_per_atom": 7, "band_gap_eV": 1.21, "magnetic_order": "none"}, "notes_on_the_results": {"notes": ["G₀W₀ starts from r²SCAN without rVV10, whose gap on this structure is 1.26 eV.", "On 108 k-points, with the screening and the empty bands cut off at 100 eV, G₀W₀'s gap is an unconverged 1.79 eV. Extrapolating the mesh, from 75 and 108 points, changes that by +0.06 eV. Extrapolating the basis, by runs with harder PAW files and cutoffs of up to 400 eV on a coarser mesh, and by a remainder that is fitted to higher cutoffs in small cells, changes it by +0.17 eV. The numerical error is about ±0.07 eV, mostly from the basis."]}, "run_times": {"this_property": ["G₀W₀@r²SCAN quasiparticle energies with their ground state, 6 runs (4 atoms): from 6 s (4 k-points, 273 bands, 100 eV screening cutoff) to 59 s (4 k-points, 1,969 bands, 400 eV screening cutoff) on 4 vCPUs (Intel Xeon), summing to 2.8 min.", "r²SCAN+rVV10 single point with band energies (4 atoms, 96 k-points, bands at 27 k-points): 13 s on 4 vCPUs (Intel Xeon).", "r²SCAN single point, 2 runs (4 atoms): 4 s (96 k-points) and 8 s (392 k-points) on 4 vCPUs (AMD EPYC).", "r²SCAN single point with band energies, 2 runs (4 atoms, 96 k-points): 6 s (bands at 3 k-points) and 7 s (bands at 78 k-points) on 4 vCPUs (AMD EPYC).", "r²SCAN+SOC single point with band energies (4 atoms, 96 k-points, with a search for the band edges over many further k-points): 4 s on 16 vCPUs (Intel Xeon).", "Together these used 15 vCPU-minutes."]}}